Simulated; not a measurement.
{"subject": "a clean grain boundary", "material": "Mo (bcc)", "boundary": "Σ59 (3 3 10)[1-10] symmetric tilt boundary", "method": "Plane-wave PAW DFT in our DFT code, at 0 K, without vibrations or spin–orbit coupling. The cell is a periodic bicrystal of 86 atoms, with two equivalent boundaries about 13 Å apart. r²SCAN relaxed its atoms (to 0.01 eV/Å, from a shaken start in place of the program's test for saddles) and its third vector, with the other two held at r²SCAN's bulk lattice. The boundary's energy is the bicrystal's excess over the perfect crystal, on the same k-points in the plane. The work of separation is the energy to part one boundary into two faces in the same repeat, so it has no plastic work and no larger reconstruction. The faces are as the cut leaves them, and may keep part of the boundary. r²SCAN relaxed the faces on a coarser mesh, and their energy is on the bicrystal's. The values in PBEsol and RPBE are single points on r²SCAN's structures, scaled evenly to each method's own bulk volume. The bicrystal's mesh has 60 k-points, a Gaussian smearing of 0.15 eV is extrapolated to none, and the smooth cutoff's middle is 450 eV in r²SCAN, 450 eV in PBEsol and 450 eV in RPBE. The search for lower electronic states was on for these energies.", "search": "Potentials only proposed the structures. 640 trials, many with annealing, varied the grains' slide and the boundary's number of atoms, in repeats of up to 2 coincidence cells. Most ran on the learned potential NEP89, and the learned potential PET-MAD ranked the best. The first two searches, which were independent, ended on the same energy. r²SCAN relaxed 5 candidates, and this is the lowest that ended soundly, or the simplest within 0.003 J/m² plus 0.7% of it. The cut is the weakest that the potential found among 80 flat and wavy ones, with the two weakest compared in r²SCAN.", "lab_check": "This sort missed its lab check, of clean boundaries in metals. The median of three of our higher-energy boundaries stood for a polycrystal. The energies were measured hot, and ours are at 0 K. Works of separation are unchecked.", "our_tests": "These are of samples from all our crystals. Of 62 boundaries searched again, about three times as long and from other seeds, 4 fell by 3 to 5% in energy and no other by over 1%. In 30, grains 1.7 times as thick changed the energy by 1.3% on average (at most 6.5%), and the excess volume by 0.03 Å (10% of its mean). Relaxing 13 again, with no symmetry and the program's own tolerances and test for saddles, left 12 within 0.5%, while one grain of the other transformed. On six, VASP's r²SCAN was within 3% of our DFT code's in the work of separation, and in the energy within 4%, or 0.003 J/m² for a twin of 0.02.", "geometry": {"relation": "The upper grain is the lower one turned by 180° about the boundary's normal.", "disorientation_deg": 46.0, "lower_grain's_directions": {"x": "[1-10]", "y": "[55-3]"}, "r²SCAN_lattice_constants_A": [3.151, 3.151, 3.151], "in_series": ["symmetric tilt about [1-10], at 46.0° (the tilt angle, which is 0° on (001))"]}, "boundary_energy_J_m2": {"r²SCAN": 2.207, "PBEsol": 2.151, "RPBE": 1.96}, "work_of_separation_J_m2": {"r²SCAN": 4.46, "PBEsol": 4.77, "RPBE": 3.85}, "agreement": "The methods agree on the sign of the boundary's energy, and span 11% of r²SCAN's value. The methods agree on the sign of the work of separation, and span 21% of r²SCAN's value.", "r²SCAN_form": {"about": "A bond joins atoms within 3.8 Å. An atom is disturbed if its nearest shells, of twelve or more atoms, lie, as a root mean square, over a tenth of the shortest bond from their places in either grain. A hole's radius is the distance from its middle to the nearest nucleus. Counts are for one boundary.", "excess_volume_A3_per_A2": 0.29, "repeat_in_coincidence_cells": 1, "repeat's_area_A2": 53.9, "the_boundary's_plane_is": "no mirror or glide plane", "disturbed_atoms_per_nm2": 31.5, "net_bonds_missing_per_nm2": 11.1, "bonds_cut_in_separation_per_nm2": 55.6, "shortest_distances_A": {"bicrystal": {"Mo–Mo": 2.46}, "bulk": {"Mo–Mo": 2.73}}, "roomiest_hole's_radius_A": {"bicrystal": 2.23, "bulk": 1.76}}, "r²SCAN_sites": {"about": "The 12 most disturbed of the boundary's unlike sites, and then the bulk's.", "columns": ["element", "height_over_the_boundary_A", "in_each_repeat", "bonds", "shortest_bond_A", "mean_bond_A", "voronoi_volume_A3", "bader_charge_e"], "rows": [["Mo", 0.19, 1, 11, 2.46, 2.75, 14.7, -0.21], ["Mo", 0.17, 1, 11, 2.55, 2.8, 15.6, -0.22], ["Mo", 0.25, 1, 14, 2.63, 2.98, 16.7, -0.06], ["Mo", 0.43, 1, 16, 2.67, 3.11, 19.2, 0.24], ["Mo", 0.57, 1, 16, 2.63, 3.17, 20.1, 0.22], ["Mo", -1.15, 1, 13, 2.63, 2.94, 16.7, -0.03], ["Mo", -1.23, 1, 13, 2.67, 2.98, 17.3, -0.07], ["Mo", -1.96, 1, 13, 2.55, 2.96, 17.2, 0.0], ["Mo", -1.07, 1, 14, 2.57, 2.95, 15.6, -0.04], ["Mo", 1.5, 1, 13, 2.57, 2.87, 15.2, -0.08], ["Mo", 1.72, 1, 14, 2.64, 2.99, 16.5, -0.02], ["Mo", 1.57, 1, 13, 2.64, 2.89, 15.8, -0.06], ["Mo", "bulk", null, 14, 2.73, 2.91, 15.6, 0.0]]}, "r²SCAN_other_forms": [{"repeat_in_coincidence_cells": 2, "boundary_energy_J_m2": 2.248, "excess_volume_A3_per_A2": 0.26}, {"repeat_in_coincidence_cells": 2, "boundary_energy_J_m2": 2.296, "excess_volume_A3_per_A2": 0.3}], "r²SCAN_structure": {"about": "The relaxed bicrystal, in Cartesian Å. One boundary lies at z = 12.77, and the other at about 0.", "cell": [[4.456, 0.0, 0.0], [0.0, 12.101, 0.0], [0.0, 0.0, 25.531]], "atoms": ["Mo 1.11 2.80 0.17", "Mo 3.34 10.23 0.19", "Mo 3.34 7.49 0.25", "Mo 1.11 0.14 0.43", "Mo 3.34 4.87 0.57", "Mo 1.11 9.57 1.50", "Mo 3.34 2.22 1.57", "Mo 1.11 6.89 1.72", "Mo 3.34 11.72 2.21", "Mo 1.11 4.32 2.31", "Mo 3.34 8.92 2.80", "Mo 1.11 1.61 2.95", "Mo 3.34 6.30 3.17", "Mo 1.11 11.05 3.62", "Mo 3.34 3.68 3.77", "Mo 1.11 8.31 4.21", "Mo 3.34 1.00 4.44", "Mo 1.11 5.70 4.66", "Mo 3.34 10.41 5.04", "Mo 1.11 3.07 5.23", "Mo 3.34 7.72 5.62", "Mo 1.11 0.39 5.86", "Mo 3.34 5.11 6.13", "Mo 1.11 9.78 6.49", "Mo 3.34 2.46 6.71", "Mo 1.11 7.12 7.09", "Mo 3.34 11.86 7.32", "Mo 1.11 4.51 7.59", "Mo 3.34 9.19 7.93", "Mo 1.11 1.84 8.13", "Mo 3.34 6.54 8.55", "Mo 1.11 11.24 8.74", "Mo 3.34 3.94 9.02", "Mo 1.11 8.56 9.41", "Mo 3.34 1.18 9.56", "Mo 1.11 5.93 10.09", "Mo 3.34 10.63 10.24", "Mo 1.11 3.32 10.42", "Mo 3.34 7.91 10.80", "Mo 1.11 0.49 10.92", "Mo 3.34 5.34 11.53", "Mo 1.11 10.01 11.61", "Mo 3.34 2.63 11.70", "Mo 3.34 9.30 12.94", "Mo 1.11 1.87 12.96", "Mo 1.11 4.61 13.02", "Mo 3.34 11.96 13.19", "Mo 1.11 7.23 13.34", "Mo 3.34 2.53 14.27", "Mo 1.11 9.88 14.34", "Mo 3.34 5.21 14.49", "Mo 1.11 0.38 14.97", "Mo 3.34 7.78 15.07", "Mo 1.11 3.18 15.57", "Mo 3.34 10.49 15.72", "Mo 1.11 5.80 15.94", "Mo 3.34 1.05 16.38", "Mo 1.11 8.42 16.54", "Mo 3.34 3.79 16.98", "Mo 1.11 11.10 17.20", "Mo 3.34 6.40 17.43", "Mo 1.11 1.69 17.81", "Mo 3.34 9.03 17.99", "Mo 1.11 4.38 18.38", "Mo 3.34 11.71 18.63", "Mo 1.11 6.99 18.90", "Mo 3.34 2.32 19.26", "Mo 1.11 9.64 19.47", "Mo 3.34 4.98 19.85", "Mo 1.11 0.24 20.08", "Mo 3.34 7.59 20.36", "Mo 1.11 2.92 20.70", "Mo 3.34 10.26 20.90", "Mo 1.11 5.57 21.31", "Mo 3.34 0.86 21.51", "Mo 1.11 8.16 21.78", "Mo 3.34 3.54 22.18", "Mo 1.11 10.92 22.33", "Mo 3.34 6.17 22.85", "Mo 1.11 1.47 23.01", "Mo 3.34 8.79 23.18", "Mo 1.11 4.19 23.57", "Mo 3.34 11.61 23.69", "Mo 1.11 6.76 24.30", "Mo 3.34 2.09 24.38", "Mo 1.11 9.47 24.46"]}, "run_times": ["search for the boundary's low forms, on the learned potential NEP89 (in LAMMPS) and the learned potential PET-MAD, 2 runs: 331 to 458 s each on 16 vCPUs (AMD EPYC).", "r²SCAN relaxation of the bulk, in our DFT code (1 atoms): 12 s on 16 vCPUs (AMD EPYC).", "r²SCAN relaxation of one form of the boundary, with single points of it and of the perfect crystal, in our DFT code, 3 runs (84 to 86 atoms): 404 to 509 s each on 16 vCPUs (AMD EPYC).", "r²SCAN relaxation of one form of the boundary, with single points of it and of the perfect crystal, in our DFT code, 2 runs (174 to 176 atoms): 780 to 860 s each on 32 vCPUs (AMD EPYC, Intel Xeon).", "r²SCAN single points of the bicrystal and the perfect crystal, in our DFT code (86 atoms): 1,892 s on 16 vCPUs (AMD EPYC).", "search for the weakest cut, on the learned potential PET-MAD (86 atoms): 41 s on 16 vCPUs (Intel Xeon).", "r²SCAN relaxation and single point of the cleaved cell, in our DFT code, 2 runs (86 atoms): 1,731 to 3,006 s each on 16 vCPUs (AMD EPYC).", "PBEsol relaxation of the bulk, in our DFT code (1 atoms): 13 s on 16 vCPUs (AMD EPYC).", "PBEsol single points of the bicrystal and the perfect crystal, in our DFT code (86 atoms): 1,496 s on 16 vCPUs (AMD EPYC).", "PBEsol single point of the cleaved cell, in our DFT code (86 atoms): 689 s on 16 vCPUs (AMD EPYC).", "RPBE relaxation of the bulk, in our DFT code (1 atoms): 13 s on 16 vCPUs (AMD EPYC).", "RPBE single points of the bicrystal and the perfect crystal, in our DFT code (86 atoms): 1,197 s on 16 vCPUs (AMD EPYC).", "RPBE single point of the cleaved cell, in our DFT code (86 atoms): 758 s on 16 vCPUs (AMD EPYC).", "r²SCAN single points of the bicrystal and the perfect crystal, in our DFT code, 2 runs (174 to 176 atoms): 2,846 to 3,138 s each on 32 vCPUs (AMD EPYC)."]}